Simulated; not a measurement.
{"formula": "K2SiO2(NH2)2", "space_group": "P2_1/c", "property": "infrared spectrum", "method": {"name": "r²SCAN, from the harmonic vibrations at Γ and the Born charges", "program": "dft", "known_error": "In our tests of r²SCAN on 200 measured infrared and Raman lines of 41 crystals, half of the frequencies were within 1.6% and nine in ten within 7%, soft ones worst, but no intensity was compared with a measurement."}, "notes": ["By symmetry, the optical modes are 33Ag + 33Bg, seen in Raman spectra alone; and 32Au + 31Bu, seen in infrared spectra alone.", "Only a few kinds of bond are examined in naming a mode's motion, so it may also stretch others.", "The lines are at their harmonic, transverse frequencies. Stability away from Γ wasn't calculated. Intensities are areas, averaged over directions and for a mole of the formula as it's written. A relative one has the largest as 100, and is null where symmetry forbids the line. Brackets give the direction of the field that is absorbed. Only the main shares of the kinetic energy are given.", "Harmonic stretches of bonds to H lie several per cent above the real ones.", "The remaining notes are on the crystal's structure and ground state.", "The gap in r²SCAN is typically 20 to 30% too narrow, by our tests."], "structure": {"cell": {"a": 6.621, "b": 9.942, "c": 7.582, "beta": 90.99}, "sites": [["K", "4e", 0.1523, 0.0647, 0.3403], ["K", "4e", 0.163, 0.6941, 0.5241], ["Si", "4e", 0.2885, 0.0768, 0.7543], ["O", "4e", 0.1016, 0.1661, 0.6816], ["O", "4e", 0.2803, 0.5792, 0.2001], ["N", "4e", 0.2857, 0.0951, 0.9863], ["N", "4e", 0.4734, 0.6384, 0.813], ["H", "4e", 0.246, 0.1878, 0.0327], ["H", "4e", 0.4124, 0.0687, 0.0552], ["H", "4e", 0.4449, 0.6219, 0.9432], ["H", "4e", 0.4483, 0.7378, 0.7872]], "relaxed_in": "r²SCAN", "starting_structure": "a calculated one from the Materials Project"}, "values": {"infrared_active_lines": 63, "strongest_line_cm-1": 750, "its_intensity_km_per_mol": 493, "total_intensity_km_per_mol": 4209, "highest_polar_longitudinal_frequency_cm-1": 3517, "lines": [{"frequency_cm-1": 70, "symmetry": "Ag", "relative_intensity": null, "raman_active": true, "kinetic_energy": "K 47%, O 28%, N 16%"}, {"frequency_cm-1": 70, "symmetry": "Bg", "relative_intensity": null, "raman_active": true, "kinetic_energy": "K 30%, O 30%, N 27%"}, {"frequency_cm-1": 76, "symmetry": "Au (∥ b)", "relative_intensity": 0, "raman_active": false, "kinetic_energy": "K 50%, N 22%"}, {"frequency_cm-1": 80, "symmetry": "Bg", "relative_intensity": null, "raman_active": true, "kinetic_energy": "K 77%"}, {"frequency_cm-1": 81, "symmetry": "Au (∥ b)", "relative_intensity": 0, "raman_active": false, "kinetic_energy": "K 66%"}, {"frequency_cm-1": 97, "symmetry": "Ag", "relative_intensity": null, "raman_active": true, "kinetic_energy": "K 69%, O 20%"}, {"frequency_cm-1": 97, "symmetry": "Bu (⊥ b)", "relative_intensity": 5, "raman_active": false, "kinetic_energy": "K 65%, O 25%"}, {"frequency_cm-1": 98, "symmetry": "Bg", "relative_intensity": null, "raman_active": true, "kinetic_energy": "K 74%"}, {"frequency_cm-1": 100, "symmetry": "Ag", "relative_intensity": null, "raman_active": true, "kinetic_energy": "K 58%, O 17%"}, {"frequency_cm-1": 104, "symmetry": "Bu (⊥ b)", "relative_intensity": 0, "raman_active": false, "kinetic_energy": "K 95%"}, {"frequency_cm-1": 111, "symmetry": "Bg", "relative_intensity": null, "raman_active": true, "kinetic_energy": "K 50%, O 29%"}, {"frequency_cm-1": 111, "symmetry": "Ag", "relative_intensity": null, "raman_active": true, "kinetic_energy": "K 84%"}, {"frequency_cm-1": 112, "symmetry": "Ag", "relative_intensity": null, "raman_active": true, "kinetic_energy": "K 79%"}, {"frequency_cm-1": 114, "symmetry": "Au (∥ b)", "relative_intensity": 0, "raman_active": false, "kinetic_energy": "K 83%"}, {"frequency_cm-1": 116, "symmetry": "Ag", "relative_intensity": null, "raman_active": true, "kinetic_energy": "K 46%, O 23%, Si 17%"}, {"frequency_cm-1": 117, "symmetry": "Au (∥ b)", "relative_intensity": 6, "raman_active": false, "kinetic_energy": "K 39%, O 36%"}, {"frequency_cm-1": 118, "symmetry": "Bg", "relative_intensity": null, "raman_active": true, "kinetic_energy": "N 27%, O 27%, K 22%", "motion": "shifts SiO₂N₂H₄ groups"}, {"frequency_cm-1": 120, "symmetry": "Bu (⊥ b)", "relative_intensity": 1, "raman_active": false, "kinetic_energy": "K 69%, O 22%"}, {"frequency_cm-1": 129, "symmetry": "Au (∥ b)", "relative_intensity": 6, "raman_active": false, "kinetic_energy": "K 65%"}, {"frequency_cm-1": 131, "symmetry": "Ag", "relative_intensity": null, "raman_active": true, "kinetic_energy": "K 39%, O 31%"}, {"frequency_cm-1": 132, "symmetry": "Bg", "relative_intensity": null, "raman_active": true, "kinetic_energy": "K 62%, O 16%"}, {"frequency_cm-1": 136, "symmetry": "Bu (⊥ b)", "relative_intensity": 4, "raman_active": false, "kinetic_energy": "K 54%, O 32%"}, {"frequency_cm-1": 137, "symmetry": "Au (∥ b)", "relative_intensity": 3, "raman_active": false, "kinetic_energy": "K 73%"}, {"frequency_cm-1": 138, "symmetry": "Bu (⊥ b)", "relative_intensity": 10, "raman_active": false, "kinetic_energy": "K 77%"}, {"frequency_cm-1": 142, "symmetry": "Au (∥ b)", "relative_intensity": 6, "raman_active": false, "kinetic_energy": "K 36%, N 31%, O 22%"}, {"frequency_cm-1": 143, "symmetry": "Bg", "relative_intensity": null, "raman_active": true, "kinetic_energy": "K 71%, N 16%"}, {"frequency_cm-1": 143, "symmetry": "Ag", "relative_intensity": null, "raman_active": true, "kinetic_energy": "K 42%, O 29%, N 16%"}, {"frequency_cm-1": 144, "symmetry": "Ag", "relative_intensity": null, "raman_active": true, "kinetic_energy": "N 38%, K 32%, O 21%", "motion": "turns SiO₂N₂H₄ groups"}, {"frequency_cm-1": 147, "symmetry": "Bu (⊥ b)", "relative_intensity": 22, "raman_active": false, "kinetic_energy": "K 43%, O 26%, N 18%"}, {"frequency_cm-1": 153, "symmetry": "Bu (⊥ b)", "relative_intensity": 6, "raman_active": false, "kinetic_energy": "N 44%, O 23%"}, {"frequency_cm-1": 155, "symmetry": "Bg", "relative_intensity": null, "raman_active": true, "kinetic_energy": "K 52%, O 26%"}, {"frequency_cm-1": 160, "symmetry": "Bg", "relative_intensity": null, "raman_active": true, "kinetic_energy": "K 61%, O 20%"}, {"frequency_cm-1": 165, "symmetry": "Au (∥ b)", "relative_intensity": 2, "raman_active": false, "kinetic_energy": "O 55%, N 21%, K 20%", "motion": "turns SiO₂N₂H₄ groups"}, {"frequency_cm-1": 168, "symmetry": "Au (∥ b)", "relative_intensity": 4, "raman_active": false, "kinetic_energy": "O 51%, N 23%, K 20%", "motion": "turns SiO₂N₂H₄ groups"}, {"frequency_cm-1": 168, "symmetry": "Ag", "relative_intensity": null, "raman_active": true, "kinetic_energy": "K 46%, N 25%"}, {"frequency_cm-1": 171, "symmetry": "Bg", "relative_intensity": null, "raman_active": true, "kinetic_energy": "K 47%, N 24%, O 18%"}, {"frequency_cm-1": 173, "symmetry": "Bu (⊥ b)", "relative_intensity": 20, "raman_active": false, "kinetic_energy": "K 34%, O 34%, N 21%"}, {"frequency_cm-1": 174, "symmetry": "Au (∥ b)", "relative_intensity": 2, "raman_active": false, "kinetic_energy": "K 48%, N 38%"}, {"frequency_cm-1": 178, "symmetry": "Ag", "relative_intensity": null, "raman_active": true, "kinetic_energy": "O 43%, N 35%, K 16%", "motion": "turns SiO₂N₂H₄ groups"}, {"frequency_cm-1": 182, "symmetry": "Au (∥ b)", "relative_intensity": 2, "raman_active": false, "kinetic_energy": "K 47%, O 24%, N 21%"}, {"frequency_cm-1": 184, "symmetry": "Bu (⊥ b)", "relative_intensity": 8, "raman_active": false, "kinetic_energy": "N 44%, K 28%, O 18%"}, {"frequency_cm-1": 188, "symmetry": "Bg", "relative_intensity": null, "raman_active": true, "kinetic_energy": "O 40%, N 29%, K 25%", "motion": "turns SiO₂N₂H₄ groups"}, {"frequency_cm-1": 190, "symmetry": "Bg", "relative_intensity": null, "raman_active": true, "kinetic_energy": "O 35%, N 29%, K 23%"}, {"frequency_cm-1": 194, "symmetry": "Bu (⊥ b)", "relative_intensity": 0, "raman_active": false, "kinetic_energy": "N 37%, O 28%, K 24%"}, {"frequency_cm-1": 201, "symmetry": "Ag", "relative_intensity": null, "raman_active": true, "kinetic_energy": "K 39%, N 25%, O 25%"}, {"frequency_cm-1": 283, "symmetry": "Bu (⊥ b)", "relative_intensity": 2, "raman_active": false, "kinetic_energy": "N 43%, O 38%, H 16%", "motion": "bends SiO₂N₂H₄ groups"}, {"frequency_cm-1": 289, "symmetry": "Ag", "relative_intensity": null, "raman_active": true, "kinetic_energy": "N 48%, O 33%, H 17%", "motion": "bends SiO₂N₂H₄ groups"}, {"frequency_cm-1": 296, "symmetry": "Au (∥ b)", "relative_intensity": 4, "raman_active": false, "kinetic_energy": "N 51%, O 30%, H 17%", "motion": "bends SiO₂N₂H₄ groups"}, {"frequency_cm-1": 312, "symmetry": "Bg", "relative_intensity": null, "raman_active": true, "kinetic_energy": "N 53%, O 28%, H 18%", "motion": "bends SiO₂N₂H₄ groups"}, {"frequency_cm-1": 332, "symmetry": "Bu (⊥ b)", "relative_intensity": 2, "raman_active": false, "kinetic_energy": "N 46%, O 36%, H 17%", "motion": "bends SiO₂N₂H₄ groups"}, {"frequency_cm-1": 336, "symmetry": "Au (∥ b)", "relative_intensity": 0, "raman_active": false, "kinetic_energy": "O 41%, N 40%, H 19%", "motion": "bends SiO₂N₂H₄ groups"}, {"frequency_cm-1": 338, "symmetry": "Bg", "relative_intensity": null, "raman_active": true, "kinetic_energy": "N 48%, O 34%", "motion": "bends SiO₂N₂H₄ groups"}, {"frequency_cm-1": 342, "symmetry": "Ag", "relative_intensity": null, "raman_active": true, "kinetic_energy": "N 51%, O 33%", "motion": "bends SiO₂N₂H₄ groups"}, {"frequency_cm-1": 409, "symmetry": "Au (∥ b)", "relative_intensity": 0, "raman_active": false, "kinetic_energy": "N 29%, O 28%, H 24%", "motion": "bends SiO₂N₂H₄ groups"}, {"frequency_cm-1": 411, "symmetry": "Bu (⊥ b)", "relative_intensity": 5, "raman_active": false, "kinetic_energy": "O 32%, N 29%, Si 21%", "motion": "bends SiO₂N₂H₄ groups"}, {"frequency_cm-1": 420, "symmetry": "Bg", "relative_intensity": null, "raman_active": true, "kinetic_energy": "H 31%, O 30%, N 25%", "motion": "bends SiO₂N₂H₄ groups"}, {"frequency_cm-1": 429, "symmetry": "Bu (⊥ b)", "relative_intensity": 25, "raman_active": false, "kinetic_energy": "O 40%, N 26%, Si 23%", "motion": "bends SiO₂N₂H₄ groups"}, {"frequency_cm-1": 430, "symmetry": "Ag", "relative_intensity": null, "raman_active": true, "kinetic_energy": "O 33%, N 29%, H 20%", "motion": "bends SiO₂N₂H₄ groups"}, {"frequency_cm-1": 433, "symmetry": "Au (∥ b)", "relative_intensity": 3, "raman_active": false, "kinetic_energy": "O 43%, N 26%, Si 22%", "motion": "bends SiO₂N₂H₄ groups"}, {"frequency_cm-1": 438, "symmetry": "Bu (⊥ b)", "relative_intensity": 25, "raman_active": false, "kinetic_energy": "O 48%, N 24%, Si 21%", "motion": "bends SiO₂N₂H₄ groups"}, {"frequency_cm-1": 441, "symmetry": "Au (∥ b)", "relative_intensity": 2, "raman_active": false, "kinetic_energy": "O 43%, N 27%, Si 21%", "motion": "bends SiO₂N₂H₄ groups"}, {"frequency_cm-1": 444, "symmetry": "Bg", "relative_intensity": null, "raman_active": true, "kinetic_energy": "O 33%, H 30%, N 27%", "motion": "bends SiO₂N₂H₄ groups"}, {"frequency_cm-1": 444, "symmetry": "Ag", "relative_intensity": null, "raman_active": true, "kinetic_energy": "O 42%, N 30%, Si 20%", "motion": "bends SiO₂N₂H₄ groups"}, {"frequency_cm-1": 449, "symmetry": "Ag", "relative_intensity": null, "raman_active": true, "kinetic_energy": "O 48%, N 24%, Si 19%", "motion": "bends SiO₂N₂H₄ groups"}, {"frequency_cm-1": 455, "symmetry": "Bg", "relative_intensity": null, "raman_active": true, "kinetic_energy": "O 44%, N 27%, Si 20%", "motion": "bends SiO₂N₂H₄ groups"}, {"frequency_cm-1": 462, "symmetry": "Ag", "relative_intensity": null, "raman_active": true, "kinetic_energy": "H 75%, N 21%", "motion": "bends SiO₂N₂H₄ groups"}, {"frequency_cm-1": 470, "symmetry": "Bg", "relative_intensity": null, "raman_active": true, "kinetic_energy": "H 45%, N 23%, O 21%", "motion": "bends SiO₂N₂H₄ groups"}, {"frequency_cm-1": 531, "symmetry": "Au (∥ b)", "relative_intensity": 6, "raman_active": false, "kinetic_energy": "H 76%, N 16%", "motion": "bends SiO₂N₂H₄ groups"}, {"frequency_cm-1": 544, "symmetry": "Bu (⊥ b)", "relative_intensity": 7, "raman_active": false, "kinetic_energy": "H 78%, N 17%", "motion": "bends SiO₂N₂H₄ groups"}, {"frequency_cm-1": 629, "symmetry": "Bg", "relative_intensity": null, "raman_active": true, "kinetic_energy": "H 91%", "motion": "bends SiO₂N₂H₄ groups"}, {"frequency_cm-1": 631, "symmetry": "Ag", "relative_intensity": null, "raman_active": true, "kinetic_energy": "H 92%", "motion": "bends SiO₂N₂H₄ groups"}, {"frequency_cm-1": 637, "symmetry": "Au (∥ b)", "relative_intensity": 16, "raman_active": false, "kinetic_energy": "H 87%", "motion": "bends SiO₂N₂H₄ groups"}, {"frequency_cm-1": 637, "symmetry": "Bu (⊥ b)", "relative_intensity": 15, "raman_active": false, "kinetic_energy": "H 90%", "motion": "bends SiO₂N₂H₄ groups"}, {"frequency_cm-1": 707, "symmetry": "Bg", "relative_intensity": null, "raman_active": true, "kinetic_energy": "N 62%, H 15%", "motion": "stretches Si–N symmetrically"}, {"frequency_cm-1": 711, "symmetry": "Bu (⊥ b)", "relative_intensity": 12, "raman_active": false, "kinetic_energy": "N 60%", "motion": "stretches Si–N symmetrically"}, {"frequency_cm-1": 711, "symmetry": "Au (∥ b)", "relative_intensity": 1, "raman_active": false, "kinetic_energy": "N 62%", "motion": "stretches Si–N symmetrically"}, {"frequency_cm-1": 711, "symmetry": "Ag", "relative_intensity": null, "raman_active": true, "kinetic_energy": "N 62%, Si 15%", "motion": "stretches Si–N symmetrically"}, {"frequency_cm-1": 739, "symmetry": "Au (∥ b)", "relative_intensity": 0, "raman_active": false, "kinetic_energy": "H 49%, N 31%, Si 15%"}, {"frequency_cm-1": 742, "symmetry": "Ag", "relative_intensity": null, "raman_active": true, "kinetic_energy": "H 51%, N 33%"}, {"frequency_cm-1": 746, "symmetry": "Bg", "relative_intensity": null, "raman_active": true, "kinetic_energy": "H 74%, N 15%", "motion": "bends SiO₂N₂H₄ groups"}, {"frequency_cm-1": 750, "symmetry": "Bg", "relative_intensity": null, "raman_active": true, "kinetic_energy": "N 41%, H 30%, Si 28%", "motion": "stretches Si–N antisymmetrically"}, {"frequency_cm-1": 750, "symmetry": "Bu (⊥ b)", "relative_intensity": 100, "raman_active": false, "kinetic_energy": "N 45%, H 28%, Si 26%", "motion": "stretches Si–N antisymmetrically"}, {"frequency_cm-1": 762, "symmetry": "Bu (⊥ b)", "relative_intensity": 10, "raman_active": false, "kinetic_energy": "H 66%", "motion": "bends SiO₂N₂H₄ groups"}, {"frequency_cm-1": 764, "symmetry": "Au (∥ b)", "relative_intensity": 7, "raman_active": false, "kinetic_energy": "H 52%, N 27%, Si 19%", "motion": "bends SiO₂N₂H₄ groups"}, {"frequency_cm-1": 772, "symmetry": "Ag", "relative_intensity": null, "raman_active": true, "kinetic_energy": "H 49%, N 23%, Si 21%"}, {"frequency_cm-1": 795, "symmetry": "Ag", "relative_intensity": null, "raman_active": true, "kinetic_energy": "H 67%", "motion": "bends SiO₂N₂H₄ groups"}, {"frequency_cm-1": 811, "symmetry": "Bu (⊥ b)", "relative_intensity": 66, "raman_active": false, "kinetic_energy": "H 75%", "motion": "bends SiO₂N₂H₄ groups"}, {"frequency_cm-1": 815, "symmetry": "Au (∥ b)", "relative_intensity": 0, "raman_active": false, "kinetic_energy": "H 79%", "motion": "bends SiO₂N₂H₄ groups"}, {"frequency_cm-1": 832, "symmetry": "Bg", "relative_intensity": null, "raman_active": true, "kinetic_energy": "H 73%, Si 16%", "motion": "bends SiO₂N₂H₄ groups"}, {"frequency_cm-1": 899, "symmetry": "Au (∥ b)", "relative_intensity": 2, "raman_active": false, "kinetic_energy": "O 56%, Si 21%, H 20%", "motion": "stretches Si–O symmetrically"}, {"frequency_cm-1": 914, "symmetry": "Bg", "relative_intensity": null, "raman_active": true, "kinetic_energy": "O 57%, Si 24%, H 16%", "motion": "stretches Si–O symmetrically"}, {"frequency_cm-1": 918, "symmetry": "Ag", "relative_intensity": null, "raman_active": true, "kinetic_energy": "O 54%, Si 25%, H 19%", "motion": "stretches Si–O symmetrically"}, {"frequency_cm-1": 918, "symmetry": "Bu (⊥ b)", "relative_intensity": 66, "raman_active": false, "kinetic_energy": "O 54%, Si 29%", "motion": "stretches Si–O symmetrically"}, {"frequency_cm-1": 920, "symmetry": "Au (∥ b)", "relative_intensity": 45, "raman_active": false, "kinetic_energy": "H 54%, O 30%", "motion": "bends SiO₂N₂H₄ groups"}, {"frequency_cm-1": 924, "symmetry": "Bu (⊥ b)", "relative_intensity": 0, "raman_active": false, "kinetic_energy": "H 87%", "motion": "bends SiO₂N₂H₄ groups"}, {"frequency_cm-1": 940, "symmetry": "Bg", "relative_intensity": null, "raman_active": true, "kinetic_energy": "H 51%, O 30%, Si 15%"}, {"frequency_cm-1": 943, "symmetry": "Ag", "relative_intensity": null, "raman_active": true, "kinetic_energy": "H 76%, O 16%", "motion": "bends SiO₂N₂H₄ groups"}, {"frequency_cm-1": 973, "symmetry": "Au (∥ b)", "relative_intensity": 21, "raman_active": false, "kinetic_energy": "H 59%, Si 19%, O 18%", "motion": "bends SiO₂N₂H₄ groups"}, {"frequency_cm-1": 973, "symmetry": "Ag", "relative_intensity": null, "raman_active": true, "kinetic_energy": "H 57%, O 20%, Si 19%", "motion": "bends SiO₂N₂H₄ groups"}, {"frequency_cm-1": 976, "symmetry": "Bu (⊥ b)", "relative_intensity": 12, "raman_active": false, "kinetic_energy": "H 70%, O 16%", "motion": "bends SiO₂N₂H₄ groups"}, {"frequency_cm-1": 987, "symmetry": "Bg", "relative_intensity": null, "raman_active": true, "kinetic_energy": "H 79%", "motion": "bends SiO₂N₂H₄ groups"}, {"frequency_cm-1": 1020, "symmetry": "Ag", "relative_intensity": null, "raman_active": true, "kinetic_energy": "H 43%, Si 32%, O 21%"}, {"frequency_cm-1": 1025, "symmetry": "Bg", "relative_intensity": null, "raman_active": true, "kinetic_energy": "H 37%, Si 36%, O 25%", "motion": "stretches Si–O antisymmetrically"}, {"frequency_cm-1": 1048, "symmetry": "Au (∥ b)", "relative_intensity": 65, "raman_active": false, "kinetic_energy": "H 48%, Si 29%, O 18%"}, {"frequency_cm-1": 1051, "symmetry": "Bu (⊥ b)", "relative_intensity": 9, "raman_active": false, "kinetic_energy": "Si 42%, O 36%, H 19%", "motion": "stretches Si–O antisymmetrically"}, {"frequency_cm-1": 1610, "symmetry": "Bu (⊥ b)", "relative_intensity": 13, "raman_active": false, "kinetic_energy": "H 92%", "motion": "bends SiO₂N₂H₄ groups"}, {"frequency_cm-1": 1614, "symmetry": "Au (∥ b)", "relative_intensity": 8, "raman_active": false, "kinetic_energy": "H 92%", "motion": "bends SiO₂N₂H₄ groups"}, {"frequency_cm-1": 1627, "symmetry": "Bu (⊥ b)", "relative_intensity": 4, "raman_active": false, "kinetic_energy": "H 92%", "motion": "bends SiO₂N₂H₄ groups"}, {"frequency_cm-1": 1639, "symmetry": "Au (∥ b)", "relative_intensity": 2, "raman_active": false, "kinetic_energy": "H 92%", "motion": "bends SiO₂N₂H₄ groups"}, {"frequency_cm-1": 1640, "symmetry": "Ag", "relative_intensity": null, "raman_active": true, "kinetic_energy": "H 93%", "motion": "bends SiO₂N₂H₄ groups"}, {"frequency_cm-1": 1650, "symmetry": "Bg", "relative_intensity": null, "raman_active": true, "kinetic_energy": "H 93%", "motion": "bends SiO₂N₂H₄ groups"}, {"frequency_cm-1": 1655, "symmetry": "Ag", "relative_intensity": null, "raman_active": true, "kinetic_energy": "H 92%", "motion": "bends SiO₂N₂H₄ groups"}, {"frequency_cm-1": 1661, "symmetry": "Bg", "relative_intensity": null, "raman_active": true, "kinetic_energy": "H 92%", "motion": "bends SiO₂N₂H₄ groups"}, {"frequency_cm-1": 3348, "symmetry": "Bg", "relative_intensity": null, "raman_active": true, "kinetic_energy": "H 96%", "motion": "stretches N–H symmetrically"}, {"frequency_cm-1": 3349, "symmetry": "Au (∥ b)", "relative_intensity": 1, "raman_active": false, "kinetic_energy": "H 96%", "motion": "stretches N–H symmetrically"}, {"frequency_cm-1": 3352, "symmetry": "Ag", "relative_intensity": null, "raman_active": true, "kinetic_energy": "H 95%", "motion": "stretches N–H symmetrically"}, {"frequency_cm-1": 3353, "symmetry": "Ag", "relative_intensity": null, "raman_active": true, "kinetic_energy": "H 95%", "motion": "stretches N–H"}, {"frequency_cm-1": 3354, "symmetry": "Bu (⊥ b)", "relative_intensity": 35, "raman_active": false, "kinetic_energy": "H 94%", "motion": "stretches N–H"}, {"frequency_cm-1": 3357, "symmetry": "Bu (⊥ b)", "relative_intensity": 23, "raman_active": false, "kinetic_energy": "H 96%", "motion": "stretches N–H symmetrically"}, {"frequency_cm-1": 3359, "symmetry": "Au (∥ b)", "relative_intensity": 57, "raman_active": false, "kinetic_energy": "H 94%", "motion": "stretches N–H"}, {"frequency_cm-1": 3362, "symmetry": "Bg", "relative_intensity": null, "raman_active": true, "kinetic_energy": "H 94%", "motion": "stretches N–H"}, {"frequency_cm-1": 3435, "symmetry": "Ag", "relative_intensity": null, "raman_active": true, "kinetic_energy": "H 91%", "motion": "stretches N–H antisymmetrically"}, {"frequency_cm-1": 3435, "symmetry": "Bu (⊥ b)", "relative_intensity": 23, "raman_active": false, "kinetic_energy": "H 91%", "motion": "stretches N–H antisymmetrically"}, {"frequency_cm-1": 3443, "symmetry": "Bg", "relative_intensity": null, "raman_active": true, "kinetic_energy": "H 91%", "motion": "stretches N–H antisymmetrically"}, {"frequency_cm-1": 3444, "symmetry": "Au (∥ b)", "relative_intensity": 29, "raman_active": false, "kinetic_energy": "H 91%", "motion": "stretches N–H antisymmetrically"}, {"frequency_cm-1": 3516, "symmetry": "Au (∥ b)", "relative_intensity": 9, "raman_active": false, "kinetic_energy": "H 93%", "motion": "stretches N–H"}, {"frequency_cm-1": 3516, "symmetry": "Bu (⊥ b)", "relative_intensity": 8, "raman_active": false, "kinetic_energy": "H 93%", "motion": "stretches N–H"}, {"frequency_cm-1": 3516, "symmetry": "Ag", "relative_intensity": null, "raman_active": true, "kinetic_energy": "H 93%", "motion": "stretches N–H"}, {"frequency_cm-1": 3518, "symmetry": "Bg", "relative_intensity": null, "raman_active": true, "kinetic_energy": "H 93%", "motion": "stretches N–H"}]}, "ground_state": {"method": "r²SCAN", "program": "dft", "energy_above_hull_meV_per_atom": 0, "magnetic_order": "none"}, "notes_on_the_results": {"notes": ["The Born charges, as means over directions and each element's atoms, are 1.18 for K, 2.62 for Si, −1.77 for O, −1.30 for N and 0.29 for H. A line's dipole needn't follow from the mean Born charges, since their principal values run from −2.29 to −1.45 for O, from −1.82 to −0.92 for N and from 0.12 to 0.66 for H."]}, "run_times": {"this_property": ["r²SCAN DFPT Γ-point phonons, permittivity and Born charges with their ground state (44 atoms, 24 k-points, further k-points of its own for the field's response): 3.5 min on 16 vCPUs (Intel Xeon)."]}}